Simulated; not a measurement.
{"formula": "SrInSn4", "space_group": "F-43m", "property": "Bader charges", "method": {"name": "r²SCAN, with Bader's analysis of the density", "program": "our DFT code", "known_error": "In our tests on over 100 crystals, our DFT code's and VASP's mean charges of an element differed by 0.01 e in the median, and by about 0.3 e at most, in perchlorates, where our DFT code's match a calculation with all the electrons."}, "notes": ["A Bader charge is not an oxidation state: in a salt it's usually smaller, and in an alloy it also counts how the atoms share the space.", "Our own script averages the atoms' charges, and gives any maximum of the density on a bond between two like atoms of a non-metal or metalloid to those atoms.", "Electrons between the atoms, as in an electride, count as an atom's unless the density has a maximum there.", "The values leave out spin–orbit coupling.", "The remaining notes are on the crystal's structure and ground state.", "r²SCAN puts grey tin, the reference for Sn, about 0.1 eV per atom too far below white tin, the metal (against the real difference in Mehl et al., arXiv:2010.07168). So a metal's formation energy can be about 0.1 eV too high for each Sn atom, as our fit to measured intermetallics also finds, with a wide scatter. That changes its energy above the hull only where elemental Sn is a competing phase."], "structure": {"cell": {"a": 8.909}, "sites": [["Sr", "4a", 0, 0, 0], ["In", "4c", 0.25, 0.25, 0.25], ["Sn", "16e", 0.6258, 0.6258, 0.6258]], "relaxed_in": "r²SCAN", "starting_structure": "a calculated one from the Alexandria database"}, "values": {"mean_charges_e": {"Sr": 1.38, "In": 0.07, "Sn": -0.36}, "mean_basin_volumes_Å3": {"Sr": 21.5, "In": 31.6, "Sn": 30.9}}, "ground_state": {"method": "r²SCAN", "program": "our DFT code", "energy_above_hull_meV_per_atom": 147, "magnetic_order": "none"}, "notes_on_the_results": {"notes": ["The remaining notes are on the crystal's structure and ground state.", "Another structure of this formula, one from Alexandria in space group Immm, lies 101 meV per atom below the crystal."]}, "run_times": {"this_property": ["Our DFT code, r²SCAN single point with Bader charges (6 atoms, 8×8×8 k-mesh): 16 s on 4 vCPUs (Intel Xeon)."]}}